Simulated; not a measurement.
{"material": "amorphous B₆₈H₂₁C₁₁ at 1.583 g/cm³", "family": "covalent amorphous films", "design": {"base": "B", "second": "C", "second_percent": 11, "third": "H", "third_percent": 21, "fourth": null, "fourth_percent": 0, "packing": 69}, "nominal_atomic_percent": {"B": 68.0, "C": 11.0, "H": 21.0}, "method": "One cell of this glass, which learned potentials quenched from the melt and DFT then relaxed. One cell's values scatter about the glass's. Springs hindered gas molecules from forming while it was hot, and where there is Si they also hinder any O from bonding to C or H. The density is an input. So fast a quench leaves far more dangling bonds than a real film has, and the composition may really crystallise or unmix. VASP then calculated the cells in r²SCAN+rVV10 at one k-point, without spin. A cell counts as relaxed if no force is over 0.15 eV/Å. A learned potential proposes how the ions follow a strain or a field, and directions in which it slides are pinned. That can leave one cell's modulus a fifth too high. The moduli are Voigt's averages, an upper bound. Neighbours are counted within 0.4 Å of the sum of their covalent radii but not across four-membered rings, and their means are over the atoms other than hydrogen. The mean bond length averages each kind of bond's median, and leaves out bonds to hydrogen. The formation energy is from the elements' crystals and molecules, whose runs had their own cutoff and k-meshes, with no correction. The electrons' responses are plain r²SCAN's. The spectrum is of independent electrons on a finer mesh, with the empty bands raised by HSE06's shift. The index is at 633 nm, from ε∞ in a finite field, with that spectrum's dispersion. A defect's absorption can pull a cell's index below √ε∞.", "check_against_measurements": {"summary": "Against measurements on deposited films, at their measured densities, this method's mean error, and its root-mean-square error in a change, were: Young's modulus 15% high and 31% (9 cases, and 4 with no value); index 31% high and 76% (10 cases, and 7 with no value); dielectric constant κ 4% low and 23% (13 cases, and 1 with no value). Over amorphous materials of all sorts, they were 1% high and 2% for 50 bond lengths, and 1% high and 13% for 53 coordination numbers. The index did no better than predicting no change. No formation energy or thermal conductivity was compared.", "properties": {"Young's modulus": {"bar": "missed, with an error in a change of 31%, against a bar of 22% and 143% for predicting no change", "least_change_taken_as_resolved": "37%"}, "dielectric constant κ": {"bar": "missed, with an error in a change of 23%, against a bar of 15% and 40% for predicting no change", "least_change_taken_as_resolved": "27%"}, "mean bond length": {"bar": "missed, with an error in a change of 2.7% among films, against a bar of 2% and 22% for predicting no change", "least_change_taken_as_resolved": "4%"}, "mean coordination number": {"bar": "missed, with an error in a change of 13% (15% among films), against a bar of 10% and 69% for predicting no change", "least_change_taken_as_resolved": "17%"}}, "failed": {"refractive index": "an error in a change of 76%, against a bar of 3.5% and 18% for predicting no change"}}, "caution": "Some of these results are doubtful; see the notes after them.", "atoms_in_the_cell": {"B": 81, "C": 13, "H": 25}, "density_g_per_cm3": 1.583, "mean_coordination": 5.362, "mean_bond_length_angstrom": 1.757, "formation_energy_ev_per_atom": 0.178, "pressure_gpa": -3.874, "bulk_modulus_gpa": 58.277, "shear_modulus_gpa": 48.625, "failures": [], "structure_from_the_learned_potential": {"cubic_cell_side_angstrom": 10.35, "positions_angstrom": {"B": [[6.017, 4.847, 10.211], [2.809, 9.551, 3.417], [4.748, 4.649, 6.594], [5.695, 9.22, 2.932], [4.232, 7.825, 10.289], [1.78, 8.242, 3.906], [4.289, 2.837, 1.394], [5.669, 7.122, 7.753], [4.634, 9.902, 8.913], [4.141, 7.206, 4.831], [7.104, 6.161, 7.578], [5.854, 0.705, 2.729], [3.632, 0.134, 4.716], [1.968, 5.461, 1.436], [2.572, 10.026, 8.055], [2.287, 0.503, 0.414], [6.142, 4.733, 2.85], [5.694, 5.316, 7.914], [4.254, 1.774, 6.98], [3.416, 0.305, 6.473], [4.492, 4.284, 2.474], [2.983, 0.977, 3.318], [5.751, 6.978, 4.243], [7.644, 7.239, 10.185], [2.061, 6.057, 5.313], [6.336, 5.338, 6.25], [4.771, 1.268, 8.589], [7.76, 10.333, 6.639], [4.976, 5.486, 4.964], [4.149, 6.174, 7.813], [7.176, 4.807, 8.792], [2.046, 9.478, 9.682], [3.209, 5.18, 0.117], [5.437, 10.32, 4.396], [6.142, 8.038, 9.926], [4.665, 6.215, 0.327], [0.638, 10.349, 0.004], [0.99, 1.782, 10.342], [6.391, 6.373, 0.754], [1.673, 7.245, 1.298], [7.438, 6.0, 5.302], [2.612, 6.612, 2.634], [6.409, 6.445, 2.482], [3.876, 9.189, 7.293], [3.523, 7.638, 1.54], [8.123, 7.411, 3.181], [2.88, 1.411, 7.973], [1.283, 3.824, 1.883], [1.206, 1.932, 8.482], [8.346, 4.704, 1.421], [5.535, 8.751, 6.697], [2.57, 2.08, 9.653], [10.294, 1.041, 9.2], [7.667, 5.424, 0.017], [10.052, 6.812, 4.785], [3.302, 0.508, 9.361], [3.166, 0.049, 1.84], [7.407, 3.507, 2.175], [5.824, 3.637, 1.465], [4.297, 1.321, 2.136], [4.613, 1.484, 3.93], [2.536, 7.887, 10.182], [3.742, 5.677, 1.765], [3.442, 6.509, 9.345], [7.2, 7.696, 8.478], [3.482, 3.395, 10.266], [6.803, 2.038, 2.285], [7.96, 8.938, 7.579], [0.773, 10.025, 8.578], [5.218, 3.232, 10.254], [4.355, 8.969, 4.052], [4.254, 7.593, 6.736], [7.33, 7.755, 4.756], [8.267, 6.231, 8.863], [6.228, 10.151, 5.911], [5.06, 0.125, 7.194], [7.28, 8.867, 5.984], [3.586, 6.024, 6.113], [3.039, 4.059, 1.434], [1.832, 6.257, 10.153], [4.948, 9.961, 1.434]], "C": [[10.285, 9.048, 7.657], [0.385, 2.987, 0.902], [4.595, 3.055, 6.099], [2.674, 6.96, 4.161], [4.982, 4.235, 3.981], [0.32, 8.234, 4.415], [6.581, 7.861, 3.224], [5.184, 9.176, 10.229], [4.042, 8.922, 2.379], [4.785, 2.943, 4.712], [8.506, 6.609, 4.45], [0.604, 5.771, 5.403], [5.847, 2.041, 9.424]], "H": [[10.328, 9.756, 0.801], [0.325, 8.036, 7.54], [10.129, 9.487, 6.682], [8.613, 0.767, 6.392], [9.906, 2.557, 1.469], [9.261, 8.863, 8.181], [6.353, 1.347, 10.104], [8.432, 7.941, 0.385], [8.874, 7.957, 2.461], [9.146, 1.28, 9.011], [7.715, 10.163, 7.987], [0.547, 8.696, 5.387], [9.421, 6.239, 8.605], [0.747, 2.719, 7.713], [7.648, 3.809, 8.363], [9.245, 5.211, 1.999], [0.703, 7.886, 1.553], [2.046, 1.703, 3.383], [10.287, 3.655, 0.155], [7.54, 2.864, 3.275], [1.226, 3.634, 3.051], [10.022, 8.952, 3.915], [6.622, 2.376, 8.741], [0.216, 4.883, 5.892], [0.916, 5.949, 9.459]]}}, "structure_relaxed_by_dft": {"cubic_cell_side_angstrom": 10.35, "positions_angstrom": {"B": [[6.019, 4.866, 10.204], [2.743, 9.609, 3.379], [4.779, 4.606, 6.596], [5.698, 9.21, 2.915], [4.219, 7.823, 10.29], [1.751, 8.341, 3.946], [4.321, 2.834, 1.403], [5.679, 7.11, 7.788], [4.628, 9.893, 8.86], [4.251, 7.226, 4.858], [7.137, 6.139, 7.576], [5.88, 0.695, 2.704], [3.607, 0.134, 4.678], [2.051, 5.453, 1.468], [2.601, 10.009, 7.988], [2.271, 0.48, 0.393], [6.222, 4.68, 2.848], [5.737, 5.296, 7.925], [4.222, 1.783, 6.941], [3.408, 0.313, 6.405], [4.547, 4.309, 2.478], [2.989, 1.015, 3.281], [5.888, 6.879, 4.276], [7.63, 7.288, 10.159], [2.115, 6.068, 5.303], [6.373, 5.285, 6.264], [4.723, 1.292, 8.596], [7.626, 0.02, 6.676], [5.011, 5.441, 4.975], [4.164, 6.135, 7.842], [7.211, 4.814, 8.807], [2.026, 9.452, 9.615], [3.243, 5.169, 0.108], [5.407, 10.283, 4.354], [6.074, 7.999, 9.853], [4.651, 6.237, 0.337], [0.631, 10.341, 10.307], [0.998, 1.751, 0.019], [6.36, 6.415, 0.709], [1.648, 7.19, 1.316], [7.379, 6.033, 5.215], [2.665, 6.63, 2.64], [6.46, 6.416, 2.435], [3.936, 9.187, 7.268], [3.504, 7.651, 1.527], [8.17, 7.432, 3.166], [2.893, 1.424, 7.974], [1.204, 3.799, 1.975], [1.214, 2.014, 8.491], [8.443, 4.682, 1.388], [5.42, 8.62, 6.36], [2.589, 2.068, 9.652], [10.312, 1.074, 9.154], [7.692, 5.454, 0.034], [10.083, 6.809, 4.821], [3.275, 0.484, 9.337], [3.155, 0.068, 1.81], [7.442, 3.544, 2.168], [5.848, 3.628, 1.447], [4.319, 1.33, 2.132], [4.627, 1.475, 3.921], [2.507, 7.859, 10.116], [3.762, 5.68, 1.804], [3.411, 6.476, 9.337], [7.223, 7.702, 8.421], [3.511, 3.384, 10.262], [6.844, 2.05, 2.254], [8.0, 8.991, 7.6], [0.736, 10.029, 8.514], [5.218, 3.223, 10.254], [4.283, 8.964, 3.992], [4.287, 7.54, 6.796], [7.376, 7.745, 4.732], [8.281, 6.261, 8.864], [6.175, 10.104, 5.884], [5.037, 0.182, 7.12], [7.238, 8.847, 5.964], [3.608, 5.986, 6.134], [3.076, 4.074, 1.413], [1.828, 6.213, 10.152], [4.941, 9.971, 1.413]], "C": [[10.115, 9.058, 7.683], [0.41, 2.869, 1.021], [4.62, 3.047, 6.094], [2.667, 7.057, 4.176], [5.033, 4.214, 3.985], [0.316, 8.277, 4.528], [6.581, 7.837, 3.198], [5.154, 9.189, 10.183], [3.995, 8.941, 2.345], [4.83, 2.917, 4.704], [8.556, 6.574, 4.406], [0.66, 5.782, 5.433], [5.827, 2.03, 9.406]], "H": [[10.291, 9.742, 0.724], [0.055, 8.005, 7.625], [9.944, 9.445, 6.686], [8.421, 0.877, 6.463], [9.927, 2.422, 1.575], [9.211, 9.062, 8.413], [6.333, 1.312, 10.077], [8.389, 8.007, 0.377], [8.909, 8.056, 2.493], [9.153, 1.293, 8.974], [7.613, 10.145, 8.052], [0.694, 8.635, 5.507], [9.434, 6.27, 8.594], [0.79, 2.862, 7.76], [7.691, 3.81, 8.391], [9.41, 5.109, 1.958], [0.639, 7.766, 1.559], [2.088, 1.798, 3.347], [10.315, 3.587, 0.296], [7.636, 2.719, 3.162], [0.975, 3.896, 3.141], [9.981, 9.05, 4.167], [6.605, 2.359, 8.714], [0.269, 4.881, 5.911], [0.895, 5.874, 9.501]]}}, "notes_on_the_results": {"known_limit": "A later test found that the cells of amorphous B₆₈H₂₁C₁₁ at 1.583 g/cm³ (a packing of 69) have partly unmixed. On average, H is 44% of the atoms in a cell's richer half and 5% in the other, where a random mix would give about 27% and 15%. The means over the cells may therefore depend on their size, and needn't be a uniform film's. "}, "run_times": ["melt and quenches on learned NEPs in LAMMPS, and an anneal on PET-MAD-S 1.6, 6 runs (115 to 119 atoms): 3,076 to 7,903 s each on 4 vCPUs (AMD EPYC, Intel Xeon).", "r²SCAN+rVV10 relaxation in VASP, 4 runs (115 to 119 atoms): 449 to 1,268 s each on 16 vCPUs (AMD EPYC, Intel Xeon).", "r²SCAN response to a field in VASP, 2 runs (115 to 119 atoms): 1,119 to 1,744 s each on 16 vCPUs (AMD EPYC).", "r²SCAN+rVV10 force constants in VASP, with no result: 391 s on 16 vCPUs (AMD EPYC).", "r²SCAN+rVV10 elastic constants in VASP, with no result, 2 runs: 353 to 435 s each on 16 vCPUs (AMD EPYC).", "HSE06 levels in VASP, 2 runs (115 to 119 atoms): 63 to 74 s each on 16 vCPUs (AMD EPYC, Intel Xeon).", "r²SCAN optical spectrum in VASP, 2 runs (115 to 119 atoms): 279 to 459 s each on 16 vCPUs (AMD EPYC).", "r²SCAN+rVV10 force constants in VASP (115 atoms): 665 s on 16 vCPUs (AMD EPYC).", "r²SCAN+rVV10 elastic constants in VASP, 2 runs (119 atoms): 570 to 933 s each on 16 vCPUs (Intel Xeon)."]}